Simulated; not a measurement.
{"formula": "La2AuZn5", "space_group": "Cmcm", "property": "optical response and colour of a metal", "method": {"name": "r²SCAN", "program": "dft", "known_error": "In our tests on 21 metals, its reflectance near 633 nm missed the measured one by 4 percentage points in the median, but by 19 to 28 in copper, TiN and AuAl₂, and in an earlier test by 38 in VN."}, "notes": ["The spectrum is that of independent particles, without local fields or spin–orbit coupling. The free electrons' damping isn't calculated, but taken as 0.1 eV. The transitions between bands are smeared by 0.1 eV, and their lifetimes, which would smooth peaks and dips, are left out.", "A reflectance is a flat surface's at normal incidence, and the colour is that of its mirror reflection in daylight. They and ε are means over polarisations. The film is free-standing and has that mean ε, and the sunlight is AM1.5G. The sphere is far smaller than the wavelength, and a value for a range is a mean over photon energy.", "r²SCAN misplaces the f levels of La, so the transitions from or to them are unreliable.", "The lowest plasmon is taken as the first energy at which ε₁ rises through zero with an ε₂ under 2, or under 5 if that zero is sharp. The strongest peak of energy loss can lie far higher. Over 8 eV ε₁ often grazes zero, so the plasmon can be many eV wide, and another zero could have counted. Its energy hasn't been tested against measurement."], "values": {"unscreened_plasma_energy_of_free_electrons_eV": 3.35, "least_unscreened_plasma_energy_over_polarisations_eV": 2.49, "polarisation_of_plasmon_and_onset": "along a", "lowest_plasmon_eV": 12.41, "interband_onset_eV": null, "reflectance_percent": {"450 nm": 58, "550 nm": 60, "633 nm": 61, "650 nm": 62}, "permittivity_at_633_nm": {"ε1": -7.2, "ε2": 17}, "interband_ε2": {"0.5 eV": 81, "0.75 eV": 73, "1 eV": 51, "1.25 eV": 36, "1.5 eV": 25, "2 eV": 17, "3 eV": 9.2, "5 eV": 8.4}, "plasmonic_quality_−ε1/ε2_at_633_nm": 0.43, "colour_CIELAB": {"L*": 82, "a*": 1, "b*": 2, "C*": 2}, "sunlight_absorbed_by_an_opaque_piece_percent": 34, "daylight_through_a_10_nm_film_percent": 27, "width_of_hyperbolic_range_eV": 0.0, "absorption_of_a_small_sphere_in_water_um2_per_um3": {"400 to 700 nm": 20, "700 to 1350 nm": 4.3}, "mean_interband_ε2_from_800_to_2500_nm": 52}, "structure": {"cell": {"a": 4.384, "b": 16.662, "c": 9.088}, "sites": [["La", "4a", 0, 0, 0], ["La", "4c", 0, 0.2005, 0.25], ["Au", "4c", 0, 0.5547, 0.25], ["Zn", "4c", 0, 0.3977, 0.25], ["Zn", "8f", 0, 0.1841, 0.611], ["Zn", "8f", 0, 0.3447, 0.5157]], "relaxed_in": "r²SCAN", "starting_structure": "a calculated one from the Alexandria database"}, "ground_state": {"method": "r²SCAN", "program": "dft", "energy_above_hull_meV_per_atom": 15, "magnetic_order": "none"}, "notes_on_the_results": {"notes": ["The free electrons' plasma energy is 3.35 eV (4.0 along a, 2.5 along b and 3.4 along c). The plasmon is given for light polarised along a, where the crystal conducts best. That polarisation's ε₁ first rises through zero at 3.54 eV, but with an ε₂ of 5.4 that is too damped to count as a plasmon. The lowest zero that is sharp, or has little loss, is the plasmon at 12.41 eV.", "Up to 8 eV, the mean ε₂ of the transitions between bands has a local peak of 8.9 at 4.7 eV. For light polarised along a, the ε₂ of the transitions between bands is already over 1 at 0.3 eV, the lowest energy that is looked at, so no onset is given. A clear window, in which it stays under 1 just above the plasmon, is looked for only where the plasmon lies under 5 eV.", "At 633 nm, depending on the polarisation, it reflects 64% along a, 63% along b and 56% along c, a contrast of 8 points.", "Between 0.5 and 5 eV, a small sphere of it in water absorbs with its most prominent peak at 3.46 eV, where its cross-section for each volume is 57 μm² per μm³ and ε is −3.4 + 5.4i for the polarisation that absorbs most. The sphere's plasmon needs ε₁ near −3.5 and a small ε₂.", "From 3.54 eV to 4.66 eV, ε₁ is negative for one polarisation and positive for another, and that is the widest of several such stretches. But to count as hyperbolic it has to be larger in size than ε₂ in both, and no such range is 0.05 eV wide. Within that stretch it comes nearest at 3.72 eV, where ε is 2.0 + 5.9i along a, −1.8 + 5.4i along b and −1.0 + 6.8i along c."]}, "run_times": {"this_property": ["r²SCAN single point with independent-particle optics (16 atoms, 192 k-points, 96-point k-mesh for the optics, 247 bands, k·p interpolation between the k-points): 77 s on 16 vCPUs (AMD EPYC)."]}}